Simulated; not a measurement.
{"formula": "Na2PdRh2Se6", "space_group": "C2/m", "property": "band gap", "method": {"name": "HSE06, without phonons or spin–orbit coupling, but for the values that name the coupling", "program": "dft", "known_error": "In our tests on 13 compounds of Ru, Rh or Os without moments, to which it gave under 2.3 eV, HSE06's gap was always wider than the measured one, by 0.35 eV on average."}, "notes": ["HSE06's band edges were sought on its k-mesh, at points where the ground state's bands lie at or near their edges, and where its own levels pointed to a narrower gap. So a place that symmetry doesn't fix is usually taken from those bands, and is only rough.", "Coordinates of k are in the reciprocal axes of the conventional cell."], "structure": {"cell": {"a": 6.466, "b": 11.231, "c": 7.08, "beta": 107.39}, "sites": [["Na", "4g", 0, 0.163, 0], ["Pd", "2c", 0, 0, 0.5], ["Rh", "4h", 0, 0.3323, 0.5], ["Se", "4i", 0.2726, 0, 0.3075], ["Se", "8j", 0.2295, 0.168, 0.6892]], "relaxed_in": "r²SCAN", "starting_structure": "a calculated one from the Alexandria database"}, "values": {"band_gap_eV": 1.07, "gap_type": "indirect", "valence_top_at": "Γ", "conduction_bottom_at": "near k = (0.27, 0.75, 0.22)", "least_direct_gap_eV": 1.33, "least_direct_gap_at": "near k = (0.16, 0, 0.27)", "band_gap_with_spin_orbit_eV": 1.06}, "ground_state": {"method": "r²SCAN", "program": "dft", "energy_above_hull_meV_per_atom": 21, "band_gap_eV": 0.59, "magnetic_order": "none"}, "notes_on_the_results": {"notes": ["The gap with spin–orbit coupling is HSE06's, less the 0.01 eV that the coupling takes from the gap in r²SCAN on this structure."]}, "run_times": {"this_property": ["HSE06 single point with band energies (11 atoms, 80 k-points, bands at 12 k-points): 34 s on 16 vCPUs (Intel Xeon).", "HSE06 single point (11 atoms, 80 k-points): 29 s on 16 vCPUs (Intel Xeon).", "r²SCAN+SOC single point with band energies (11 atoms, 80 k-points, with a search for the band edges over many further k-points): 23 s on 16 vCPUs (Intel Xeon).", "Together these used 23 vCPU-minutes.", "Of these, the runs added for a study of the band edges with spin–orbit coupling (methods run: r²SCAN+SOC) used 6.1 vCPU-minutes.", "A calculation may also rest on runs that weren't added for it."]}}